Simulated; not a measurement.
{"formula": "NaSrSmCl6", "space_group": "P-31c", "property": "band gap", "method": {"name": "HSE06, without phonons or spin–orbit coupling", "program": "our DFT code"}, "notes": ["Real 4f levels can lie within the gap, and absorb light below it.", "The remaining notes are on the crystal's structure and ground state.", "Sm is calculated as trivalent, with its 4f electrons held in the core, so their moment and levels are left out. Its PAW file is pslibrary's, regenerated with an added f projector that was set by agreement with VASP.", "Sm's empty 4f level may really lie below the conduction band, and narrow the gap."], "values": {"band_gap_eV": 6.39, "gap_type": "indirect", "valence_top_at": "Γ", "conduction_bottom_at": "M", "least_direct_gap_eV": 6.49, "least_direct_gap_at": "M"}, "structure": {"cell": {"a": 6.944, "c": 12.464}, "sites": [["Na", "2c", "1/3", "2/3", 0.25], ["Sr", "2b", 0, 0, 0], ["Sm", "2d", "2/3", "1/3", 0.25], ["Cl", "12i", 0.0062, 0.351, 0.6281]], "relaxed_in": "r²SCAN+rVV10", "starting_structure": "a calculated one from the Alexandria database"}, "ground_state": {"method": "r²SCAN+rVV10", "program": "our DFT code", "energy_above_hull_meV_per_atom": 55, "band_gap_eV": 5.5, "magnetic_order_without_4f_moments": "none"}, "notes_on_the_results": {"on_the_method": {"known_error": "In our tests on 19 halides to which it gave over 6 eV, HSE06 was 2 eV narrower than the measured gap on average."}}, "run_times": {"this_property": ["Our DFT code, HSE06 single point with band energies (18 atoms, 12 k-points, bands at 2 k-points): 90 s on 16 vCPUs (Intel Xeon)."]}}